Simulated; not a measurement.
{"formula": "KHg(CN)2Cl·H2O", "space_group": "Pnma", "property": "orbital make-up of the electronic states", "method": {"name": "r²SCAN+rVV10, with Löwdin's projections of the states", "program": "our DFT code", "known_error": "In our tests on 61 crystals, our DFT code and VASP agreed within 0.05 eV on a centre and 1 point on a share nine times in ten, but another choice of orbitals often changes a share by 10 to 60% of itself, and typically moves a centre by 0.1 eV, or by 0.3 for an early metal's d and 0.7 for a metal's p."}, "notes": ["Our DFT code projects the states on free atoms' orbitals, made orthogonal by Löwdin's method, and our own script averages over energy, so counts and shares are approximate.", "A shell's centre is the mean energy of the middle 80% of its filled states, over all its element's atoms, and its marks are the means around their 10% and 90% points. Its count includes its share of the bonds, so a formally empty shell has one too.", "What a shell has below the lowest energy that is counted, as in the 2s bands of N, O and F, is left out, so its count can be short.", "Energies are from the valence-band top, and states are counted down to −12 eV, or −17 for K 3p and Hg 5d. A shell may have gaps between its marks, so its centre is a mean and needn't be a level. Weight in a distant band can pull a mark far out, and the centre too.", "The shares of the highest filled and the lowest empty state are means over any states that are degenerate with them. Those within 0.3 eV can differ, since a flatter band nearby can outweigh that state.", "The rest of the states lies in shells that aren't named, such as most elements' outer s, or in no orbital, as between the atoms. Most metals' empty p shells aren't projected on, so their neighbours' counts and shares take in part of that weight.", "These states are calculated without spin–orbit coupling, which would split Hg 5d.", "The remaining notes are on the crystal's structure and ground state.", "The gap in r²SCAN+rVV10 is typically 20 to 30% too narrow, by our tests.", "With spin–orbit coupling a gap in r²SCAN+rVV10 is usually too narrow, so it needn't be nearer the real one than the gap without."], "values": {"filled_shells": {"K 3p": {"electrons_per_atom": 6.0, "centre_eV": -11.68, "lower_mark_eV": -11.7, "upper_mark_eV": -11.6}, "Hg 5d": {"electrons_per_atom": 9.8, "centre_eV": -6.07, "lower_mark_eV": -8.0, "upper_mark_eV": -4.5}, "C 2p": {"electrons_per_atom": 2.6, "centre_eV": -3.86, "lower_mark_eV": -7.9, "upper_mark_eV": -2.8}, "O 2p": {"electrons_per_atom": 5.0, "centre_eV": -3.95, "lower_mark_eV": -7.5, "upper_mark_eV": -1.7}, "N 2p": {"electrons_per_atom": 3.6, "centre_eV": -3.33, "lower_mark_eV": -5.0, "upper_mark_eV": -2.7}, "H 1s": {"electrons_per_atom": 0.4, "centre_eV": -7.03, "lower_mark_eV": -7.5, "upper_mark_eV": -4.1}, "Cl 3p": {"electrons_per_atom": 5.7, "centre_eV": -1.34, "lower_mark_eV": -3.3, "upper_mark_eV": -0.5}}, "shares_within_0.3_eV_of_the_valence_band_top_percent": {"Cl 3p": 66, "Hg 5d": 13, "C 2p": 6, "N 2p": 3, "the rest": 12}, "shares_within_0.3_eV_of_the_conduction_band_bottom_percent": {"C 2p": 33, "N 2p": 28, "H 1s": 1, "Cl 3p": 1, "the rest": 37}, "shares_of_the_highest_filled_state_percent": {"Cl 3p": 64, "Hg 5d": 14, "C 2p": 7, "N 2p": 3, "the rest": 13}, "shares_of_the_lowest_empty_state_percent": {"C 2p": 32, "N 2p": 28, "H 1s": 1, "the rest": 39}}, "structure": {"cell": {"a": 8.884, "b": 4.156, "c": 18.402}, "sites": [["K", "4c", 0.2162, 0.25, 0.0192], ["Hg", "4c", 0.0199, 0.25, 0.746], ["C", "4c", 0.0468, 0.25, 0.6357], ["C", "4c", 0.4888, 0.25, 0.6441], ["O", "4c", 0.2249, 0.25, 0.4286], ["N", "4c", 0.0635, 0.25, 0.5733], ["N", "4c", 0.4675, 0.25, 0.582], ["H", "4c", 0.1172, 0.25, 0.4349], ["H", "4c", 0.239, 0.25, 0.376], ["Cl", "4c", 0.2343, 0.25, 0.2573]], "relaxed_in": "r²SCAN+rVV10", "starting_structure": "a calculated one from the Materials Cloud three-dimensional crystals database, as copied in the data set Massive Atomic Diversity"}, "ground_state": {"method": "r²SCAN+rVV10", "program": "our DFT code", "energy_above_hull_meV_per_atom": 298, "magnetic_order": "none"}, "notes_on_the_results": {"notes": ["The highest energy at which K 3p holds most of the states is −11.55 eV, and the next band begins 1.90 eV above that."]}, "run_times": {"this_property": ["Our DFT code, r²SCAN+rVV10 single point with density of states (40 atoms, 54 k-points, 273-point k-mesh for the density of states): 61 s on 16 vCPUs (AMD EPYC)."]}}